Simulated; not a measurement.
{"formula": "Rb3Sr(BO3)2", "space_group": "P-3m1", "property": "magnetic moments under pressure", "method": {"name": "r²SCAN, from cells of slightly less and more volume with the shape and atoms relaxed, at 0 K", "program": "dft", "known_error": "In our tests of r²SCAN on three strongly magnetic metals, the net moment's fall with pressure was within 12% of the measured one in two of them, but three times too small in YFe₂, and in 29 crystals whose d ln m/d ln V was 1 or more, another meta-GGA found no magnetic order in half, and typically differed by a factor of two in the rest."}, "notes": ["The remaining notes are on the crystal's structure and ground state.", "r²SCAN can give a metal moments that are too large, or that the real one lacks, and can choose the wrong order."], "caution": "Some of these results are doubtful; see the notes after them.", "structure": {"cell": {"a": 5.861, "c": 7.133}, "sites": [["Rb", "1a", 0, 0, 0], ["Rb", "2d", "1/3", "2/3", 0.2679], ["Sr", "1b", 0, 0, 0.5], ["B", "2d", "1/3", "2/3", 0.7121], ["O", "6i", 0.1979, 0.8021, 0.7102]], "relaxed_in": "r²SCAN", "starting_structure": "a calculated one from the Alexandria database"}, "values": {"log_moment_slope_with_log_volume": 0.06, "hydrostatic_bulk_modulus_GPa": 31.5}, "ground_state": {"method": "r²SCAN", "program": "dft", "energy_above_hull_meV_per_atom": 29, "magnetic_order": "ferromagnetic", "kind_of_order_is_decided_in_this_method": false}, "notes_on_the_results": {"notes": ["With 2% less and more volume (steps of 0.02 in ln V), and the shape and atoms relaxed, in the same magnetic order, the pressure changes by +0.66 and −0.60 GPa, which is a bulk modulus of 31.5 GPa. Each 1% of volume changes a by 0.12% and c by 0.76%.", "The integral of the spin density's size, which is 0.10 μB per atom, changes by −0.13% when squeezed and by +0.13% when stretched, so d ln m/d ln V is 0.06. The net moment doesn't change.", "In this method a strain lowers the structure's energy, so it is mechanically unstable, and these results are for it with its symmetry kept.", "The remaining notes are on the crystal's structure and ground state.", "The magnetic order is undecided, since a rougher run with opposed spins, which are slight within the atomic spheres, ended near or below parallel spins and wasn't followed up.", "The ground state's Fermi level lies about 0.2 eV above a gap of about 0.3 eV, with 1 electron between them for every 12 atoms, and about 0.3 eV below a gap of about 3.3 eV, with 1 hole between them for every 12 atoms. The crystal's carriers and moments are those of holes in its anions' p bands. A functional without exact exchange spreads such holes too far, and so can a hybrid on the same symmetric structure. A real crystal would probably trap them, on single anions or in bonds between two, and not be a magnetic metal."]}, "run_times": {"this_property": ["r²SCAN relaxation in a fixed cell, 5 runs (12 atoms, 525 k-points, spin-polarised): from 10 s to 42 s (both of those: 5 steps) on 16 vCPUs, summing to 1.9 min."]}}